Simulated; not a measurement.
{"fragment": "CH3NH", "formula": "CH4N", "face": "CoSi(100)", "about": "Part of a network of reactions for the thermal atomic layer deposition of CoSi on itself. The slab was cut from the crystal at rev-vdW-DF2's lattice (a = 4.419 Å), and is 7.5 Å thick, with its lowest 50% of atoms held and Co and Si outermost. In rev-vdW-DF2 it had the lowest surface energy, by only 1 to 3%, of 29 endings of 6 low-index faces that aren't polar, each in its smallest cell, at chemical potentials midway between those of the film's equilibria with its two neighbouring solids. In rev-vdW-DF2's tests of this slab with Cl, CO and an adatom, a finer k-mesh than the energies' moved an energy of adsorption by up to 0.008 eV (0.5%), a wider cell (where the site was the same) by 0.005 eV (0.3%), and more held layers by 0.01 eV (0.7%), where the percentages are of those energies' mean size. The clean slab has no moment in rev-vdW-DF2, but r²SCAN+rVV10 has a magnetic state that is 20 meV an atom lower, which isn't used.", "method": "Plane-wave PAW DFT. rev-vdW-DF2 made the structures and vibrations, from starts that learned potentials proposed, and r²SCAN+rVV10, optB88-vdW and RPBE are single points on those structures. optB88-vdW is close kin to rev-vdW-DF2, so their agreement shows little, and RPBE has no dispersion, so it binds large fragments too weakly. A star marks what is adsorbed. Each fragment is alone in its cell on a clean face, where a film that grows is crowded and rough. Energies are electronic, with no zero-point energy unless they say so. The slab is Co48Si48, with its lowest 48 atoms held, in a cell of 1.17 nm² by 25 Å, with a dipole correction. Its k-mesh is 2×2 shifted for structures and 3×3 for energies, which are extrapolated from a Gaussian smearing of 0.2 eV. Each energy had a search for lower electronic states. rev-vdW-DF2's also tested for a magnet, and the other methods have spin only where it found one. Free molecules and solids were relaxed in rev-vdW-DF2 too, in cells and meshes of their own, and each method has one cutoff for them and the slab. Atoms count as bonded within 1.22 times the sum of their covalent radii plus 0.1 Å, and hollows of different stacking aren't told apart. Wavenumbers are with the slab held still, so by the reduced mass the stretch of a bond to one of its atoms is too low, by up to about half where that atom is much the lighter.", "search": "The learned potential PET-MAD relaxed 40 starts, which were made by docking it at random sites. It then tried 16 changes to the lowest. Another learned potential relaxed 96 more starts. DFT relaxed 4 of the proposed structures.", "known_errors": ["Against 9 binding energies of H, O and small molecules on Ru, Rh and Ir, derived from measurements, the mean absolute error was 0.33 eV (29% of the mean size) in rev-vdW-DF2, 0.49 (43%) in r²SCAN+rVV10, 0.33 (29%) in optB88-vdW and 0.29 (25%) in RPBE. In rev-vdW-DF2, all of them were too strong. RPBE's error is mostly that of NH₃ and two alkanes, which it binds too weakly or not at all. In rev-vdW-DF2, 7 differences between them of over 0.2 eV (0.61 on average) were 25% off, and 100% had the right sign. So rev-vdW-DF2 missed our pass mark (0.2 eV and 25%, with differences under 50% off and 85% right in sign). Trends between faces are barely tested. No measured case had a halogen, a precursor or a large ligand, or was on Mo or a compound.", "A random 75 early fragments were searched again, about three times as hard and from another seed. In rev-vdW-DF2 that found a state over 0.1 eV lower (3% of a mean formation energy) in 6 of them, by at most 0.8 eV. The larger ones among them had had about 50 to 65 starts on PET-MAD, where later ones have 112."], "formation_energy_eV": {"reaction": "CH4(g) + NH3(g) → CH3NH* + 1.5 H2(g)", "rev-vdW-DF2": -0.12, "r²SCAN+rVV10": -0.11, "optB88-vdW": -0.16, "RPBE": 0.64, "range": "0.80 eV, 311% of their mean size (0.05 eV without RPBE)", "signs": "differ, but only by RPBE's"}, "in_rev-vdW-DF2": {"bonded": "N to 1 Co and 1 Si", "bonds_to_the_slab_Å": {"N5–Si(s)": [1.82], "N5–Co(s)": [2.06]}, "own_bonds_Å": {"C1–H2": 1.1, "C1–H3": 1.1, "C1–H4": 1.1, "C1–N5": 1.48, "N5–H6": 1.02}, "bader_charge_e": -0.64, "bader_charges_e": {"C1": 0.31, "H2": 0.01, "H3": 0.03, "H4": 0.02, "N5": -1.37, "H6": 0.37}, "work_function_eV": {"clean": 4.79, "with_it": 4.3}, "d_band_centre_of_the_bonded_atoms_when_clean_eV": -1.05, "largest_move_of_a_slab_atom_Å": 0.14, "wavenumbers_cm-1": "103 123 170 282 343 509 786 1013 1043 1102 1320 1392 1434 1445 2924 2992 3018 3360", "poses_and_their_eV_above_it_on_the_structures_mesh": [["N to 1 Co and 1 Si", 0.0], ["N to 1 Co and 1 Si", 0.03]], "structure_Å": "C1 0.00 0.00 2.63; H2 0.19 -0.82 3.34; H3 0.96 0.35 2.23; H4 -0.49 0.83 3.15; N5 -0.84 -0.46 1.50; H6 -1.71 -0.88 1.85; Si(s) -0.12 -1.30 0.06; Co(s) -1.24 0.94 0.05"}, "run_times": ["a search for a fragment's poses with the learned potential PET-MAD (102 atoms): 308 s on 16 vCPUs (AMD EPYC).", "relaxations with a learned potential, and not DFT (102 atoms): 15 s on one shared H100.", "rev-vdW-DF2 relaxation of a slab, 5 runs (96 to 102 atoms): 26 to 126 s each on 16 vCPUs (AMD EPYC).", "rev-vdW-DF2 single point on a slab, with a search for lower electronic states, 3 runs (96 to 102 atoms): 18 to 649 s each on 16 vCPUs (AMD EPYC).", "r²SCAN+rVV10 single point on a slab, with a search for lower electronic states, 2 runs (96 to 102 atoms): 173 to 213 s each on 16 vCPUs (AMD EPYC).", "optB88-vdW single point on a slab, with a search for lower electronic states, 2 runs (96 to 102 atoms): 42 to 69 s each on 16 vCPUs (AMD EPYC).", "RPBE single point on a slab, with a search for lower electronic states, 2 runs (96 to 102 atoms): 36 to 69 s each on 16 vCPUs (AMD EPYC).", "rev-vdW-DF2 force constants of an adsorbate by finite differences in the DFT code (102 atoms): 761 s on 16 vCPUs (AMD EPYC)."]}